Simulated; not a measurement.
{"formula": "Ag6UF12", "space_group": "R-3", "property": "Bader charges", "method": {"name": "r²SCAN, with Bader's analysis of the density", "program": "our DFT code", "known_error": "In our tests on over 100 crystals, our DFT code's and VASP's mean charges of an element differed by 0.01 e in the median, and by about 0.3 e at most, in perchlorates, where our DFT code's match a calculation with all the electrons."}, "notes": ["A Bader charge is not an oxidation state: in a salt it's usually smaller, and in an alloy it also counts how the atoms share the space.", "Our own script averages the atoms' charges, and gives any maximum of the density on a bond between two like atoms of a non-metal or metalloid to those atoms.", "Electrons between the atoms, as in an electride, count as an atom's unless the density has a maximum there.", "The values leave out spin–orbit coupling.", "The remaining notes are on the crystal's structure and ground state.", "A partly filled 5f shell has several states in r²SCAN, and a calculation can end in one that is up to 0.1 eV per atom above the lowest, with another gap and another ranking of the magnetic orders. In our tests against measurement, r²SCAN bound uranium's fluorides and chlorides too strongly, by 0.06 to 0.24 eV per atom, and most at its highest valences.", "The ground state's moments on uranium are the spins alone, without the orbital moments that spin–orbit coupling brings. The real moments on uranium, and their order, may be quite different, or they may vanish.", "Without a U, r²SCAN can turn an insulating oxide or halide with moments into a metal.", "r²SCAN can give a metal moments that are too large, or that the real one lacks, and can choose the wrong order."], "caution": "The crystal's structure or ground state is in some doubt; see the notes after the results.", "values": {"mean_charges_e": {"Ag": 0.88, "U": 3.1, "F": -0.7}, "mean_basin_volumes_Å3": {"Ag": 19.7, "U": 15.6, "F": 14.6}}, "structure": {"cell": {"a": 10.342, "c": 10.022}, "sites": [["Ag", "18f", 0.0255, 0.2386, 0.6338], ["U", "3a", 0, 0, 0], ["F", "18f", 0.0113, 0.2277, 0.3925], ["F", "18f", 0.0485, 0.1832, 0.88]], "relaxed_in": "r²SCAN", "starting_structure": "a calculated one from the Alexandria database"}, "ground_state": {"method": "r²SCAN", "program": "our DFT code", "energy_above_hull_meV_per_atom": 48, "magnetic_order": "ferromagnetic", "kind_of_order_is_decided_in_this_method": false}, "notes_on_the_results": {"notes": ["The remaining notes are on the crystal's structure and ground state.", "The magnetic order is undecided, since the lowest states are too close to rank with confidence.", "The ground state's Fermi level lies about 0.2 eV below a gap of about 1.1 eV, with 1 hole between them for every 19 atoms. r²SCAN puts the filled 5f levels of uranium too high and the empty ones too low, which can close a gap, and then makes its magnetic order unreliable."]}, "run_times": {"this_property": ["Our DFT code, r²SCAN single point with Bader charges (19 atoms, 8×8×8 k-mesh, spin-polarised): 2.4 min on 16 vCPUs (Intel Xeon)."]}}